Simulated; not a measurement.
{"formula": "CeTa3O9", "space_group": "C2/m", "property": "altermagnetism and spin splitting", "method": {"name": "r²SCAN+U (U = 1 eV on Ce)", "program": "dft", "known_error": "Its classing of a given order agreed with a second analysis for all 137 antiferromagnets in our tests, so it is as sure as the calculated order and structure."}, "notes": ["These values belong to the calculated collinear order, which may well not be the real one, and another order would have others.", "The values leave out spin–orbit coupling.", "The remaining notes are on the crystal's structure and ground state.", "A real form can lie above another if it is made at high pressure or temperature. DFT can also misrank two forms, as r²SCAN puts rutile above anatase, and hcp Co above bcc.", "In our tests on UO₂, CeO₂ and CeF₃, the gap in r²SCAN+U was about 1 to 3 eV too narrow (against the measured gaps in Chen and Kaltsoyannis, J. Phys. Chem. C 126, 11426, 2022; Lukens et al., Chemical Science, 2023; and Itoh et al., Journal of Luminescence, 2009).", "r²SCAN+U can choose the wrong magnetic order, or give one to a crystal that really has none."], "caution": "The crystal's structure or ground state is in some doubt; see the notes after the results.", "values": {"is_altermagnet": false, "largest_spin_moment_within_a_sphere_μB": 0.94}, "structure": {"cell": {"a": 12.444, "b": 7.642, "c": 6.598, "beta": 93.45}, "sites": [["Ce", "4i", 0.2402, 0, 0.5472], ["Ta", "4e", 0.25, 0.25, 0], ["Ta", "8j", 0.0319, 0.2491, 0.2623], ["O", "4i", 0.0376, 0, 0.2285], ["O", "4i", 0.2318, 0, 0.9254], ["O", "4i", 0.4331, 0, 0.7064], ["O", "8j", 0.0912, 0.2324, 0.5653], ["O", "8j", 0.0918, 0.2819, 0.9515], ["O", "8j", 0.2054, 0.2154, 0.2765]], "relaxed_in": "r²SCAN+U (U = 1 eV on Ce)", "starting_structure": "a measured one from the Crystallography Open Database"}, "ground_state": {"method": "r²SCAN+U", "program": "dft", "energy_above_hull_meV_per_atom": 7, "magnetic_order": "antiferromagnetic", "kind_of_order_is_decided_in_this_method": false}, "notes_on_the_results": {"notes": ["In the calculated order, spins are opposed in all of the Ce–Ce pairs at 3.88 Å. The real crystal's pattern can be another.", "It isn't an altermagnet, since an inversion takes one spin's atoms to the other's, which makes the two spins' bands the same at every k-point. None of the orders that were searched is one.", "The remaining notes are on the crystal's structure and ground state.", "The crystal lies 7 meV per atom above another structure of this formula, one built by analogy with a form of NdTa₃O₉, in space group P2_1/m.", "The magnetic order is undecided, since the lowest states are too close to rank with confidence.", "The gap depends on the order: in r²SCAN+U and on the same k-points, another state, with a net moment of 1.0 μB per formula unit, has a gap that is 0.09 eV narrower."]}}